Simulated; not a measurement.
{"property": "adsorption energy", "adsorbate": "CH4", "adsorbate_name": "methane", "adsorbate_formula": "CH4", "surface": "bare TiC(100)", "series": ["Adsorption of the hydrides of C, N, O and F on bare TiC(100), changing the element", "Adsorption of CH4 on the bare (100) faces of cubic nitrides and carbides, changing the compound"], "definition": "The energy of the slab with one adsorbate, less those of the relaxed clean slab and the free adsorbate, so that a negative one means binding. It has no zero-point, thermal or spin–orbit term.", "method": "Plane-wave PAW DFT, with a dipole correction and Gaussian smearing of 0.2 eV, extrapolated to none. r²SCAN+rVV10 relaxed the slabs at a cutoff of 570 eV with a shifted 2×2 mesh, and their energies are single points with a Γ-centred 3×3 mesh. rev-vdW-DF2 and vdW-DF2 each relaxed the lowest structure and its references again, with no search of its own (so a looser form may be lower in it) and with the slab scaled to its own lattice, at 510 eV (570 for vdW-DF2). The free adsorbate is in a box, at Γ with 0.01 eV of smearing. The DFT code's cutoffs are the middle of a smooth edge, and its single points have its search for lower electronic states. The slab's runs have no spin.", "slab": "The slab was cut from the bulk crystal, with 4 atomic layers. The lowest 2 are held at the bulk's places. Its cell has 52 Ti and 52 C, and one adsorbate on one side, which is 0.82 per nm².", "search": "The learned potential PET-MAD with D3 and another learned potential proposed poses from 208 starts and 48 further moves. DFT took a few steps in 10 trials, and went on to relax 3. The search was for the whole molecule, and didn't look for its reactions, whose products may lie much lower. Starts were put in contact, so a barrier may lie between the gas and a structure here.", "known_errors": "Against 5 measured energies of small molecules on RuO₂, IrO₂ and TiN, r²SCAN+rVV10 failed our check. It missed them by 0.47 eV on average (41% of their mean), mostly binding too strongly. The other methods' errors in the energies were 31% in rev-vdW-DF2, 17% in vdW-DF2 and 36% in RPBE. Against the RPA on its own structures, on Cu, Ru, Mo and TiN, r²SCAN+rVV10 bound molecules more strongly by 0.42 eV on average (44%, in 38 cases), and atoms and radicals by 0.45 eV (12%, in 17). rev-vdW-DF2 did so by 21% and 13%. In 70 random cases, two searches that were at least as thorough as this one differed by over 0.05 eV in five (by up to 1.2 eV, or about 50%), and in a sixth only one of them found a minimum with the molecule whole. So a lower structure is missed in a few per cent or more. In 25 cases, 1.3 to 2 times the area moved the energy by 0.02 eV on average (1%), and 0.19 at most. On ten metallic faces two more held layers moved CO's and O's energies by 0.06 eV on average (2%), and by 0.13 at most.", "adsorption_energy_eV": {"r²SCAN+rVV10": -0.19, "rev-vdW-DF2": -0.16, "vdW-DF2": -0.14}, "agreement": "The 3 functionals agree on the sign. They span 0.05 eV, or 26% of r²SCAN+rVV10's value.", "in_r²SCAN+rVV10": {"geometry": {"about": "A bond here is a distance within 0.4 Å of the sum of two covalent radii, or 0.3 Å with H.", "binding": "No atom of it is within bonding distance of the surface, and it has no ordinary hydrogen bond.", "pair_that_comes_nearest_to_a_bond_ang": {"adsorbate H to surface Ti": 2.74}, "height_of_its_lowest_C_over_the_outermost_C_and_Ti_ang": 3.18, "its_most_changed_bonds_free_and_adsorbed_ang": {"C–H": [[1.088, 1.092], [1.088, 1.092], [1.087, 1.088], [1.087, 1.088]]}, "largest_move_in_the_slab_but_for_H_ang": {"Ti": 0.02}, "shortest_distance_to_its_periodic_images_ang": 9.26}, "parts_of_the_energy_eV": {"straining_the_slab": 0.0, "straining_the_adsorbate": 0.0, "joining_the_two_in_those_shapes": -0.19}, "rVV10's_term_within_the_whole_eV": -0.12, "bader_charges_e": {"net_on_the_adsorbate's_atoms": -0.03}, "dipole_of_the_free_adsorbate_debye": 0.0, "work_function_clean_and_covered_eV": [4.51, 4.41], "d_band_centre_of_the_clean_site_from_the_fermi_level_eV": {"Ti": 1.78}, "vibrations": {"about": "Harmonic and unscaled. The slab is fixed. Modes against the surface are rough, and those under 100 cm⁻¹ aren't listed.", "free_per_cm": [3151, 3149, 3149, 3031, 1561, 1561, 1326, 1325, 1325], "adsorbed_per_cm": [3147, 3119, 3099, 2995, 1565, 1549, 1330, 1330, 1294, 157, 121], "change_of_zero_point_energy_on_adsorption_eV": 0.03}, "structure": {"about": "In Å, from the slab's nearest atom, with z along the outward normal.", "cell_ang": [[11.016, 0.0, 0.0], [0.0, 11.016, 0.0], [0.0, 0.0, 24.0]], "adsorbate": ["C 0.00 0.01 3.21", "H -0.87 -0.17 3.83", "H -0.18 0.89 2.59", "H 0.19 -0.87 2.59", "H 0.88 0.20 3.83"], "nearest_atoms_of_the_slab": ["Ti 0.00 0.00 0.00", "C -0.42 2.12 0.08", "C 0.43 -2.12 0.08", "C 2.12 0.42 0.09", "C -2.12 -0.42 0.09", "Ti -2.54 1.70 -0.02", "Ti 1.70 2.54 -0.02", "Ti 2.54 -1.70 -0.02", "Ti -1.70 -2.54 -0.02", "Ti -0.85 4.24 -0.02"]}}, "as_the_other_functionals_relaxed_it": {"rev-vdW-DF2": {"lattice_longer_by_percent": 0.0, "distance_from_its_H_to_Ti_ang": 2.82}, "vdW-DF2": {"lattice_longer_by_percent": 2.0, "distance_from_its_H_to_Ti_ang": 3.1}}, "orbital_levels_from_the_vacuum_eV": {"about": "An empty level within 1.2 eV of the vacuum is left out.", "r²SCAN+rVV10": {"free_adsorbate": {"highest_filled": -9.78}}}, "runs_below": "They are those on the slab with its adsorbate, and any that ran out of memory. The references' had like inputs, and are left out with their warnings. The first steps were stopped after six on purpose, which the DFT code can call a failure.", "run_times": ["relaxations with a learned potential, and not DFT (109 atoms): 17 s on one shared H100.", "search for poses with the learned potential PET-MAD-S 1.6.0 and D3 (109 atoms): 1,121 s on 16 vCPUs (AMD EPYC).", "r²SCAN+rVV10 first steps from several poses in the DFT code, 3 runs (109 atoms): 509 to 2,214 s each on 8 vCPUs (AMD EPYC, Intel Xeon).", "r²SCAN+rVV10 relaxation, 2 runs (109 atoms): 171 to 389 s each on 8 vCPUs (AMD EPYC, Intel Xeon).", "r²SCAN+rVV10 forces at displaced structures, for vibrations, in the DFT code (109 atoms): 2,771 s on 8 vCPUs (Intel Xeon).", "run in the DFT code that needed more memory, 2 runs: 390 to 1,698 s each on 8 vCPUs (AMD EPYC, Intel Xeon).", "r²SCAN+rVV10 single point (109 atoms): 374 s on 16 vCPUs (Intel Xeon).", "r²SCAN+rVV10 single point (109 atoms): 531 s on 8 vCPUs (Intel Xeon).", "rev-vdW-DF2 relaxation (109 atoms): 300 s on 8 vCPUs (Intel Xeon).", "rev-vdW-DF2 single point (109 atoms): 104 s on 8 vCPUs (AMD EPYC).", "vdW-DF2 relaxation (109 atoms): 372 s on 8 vCPUs (Intel Xeon).", "vdW-DF2 single point (109 atoms): 229 s on 8 vCPUs (Intel Xeon)."]}